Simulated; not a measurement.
{"formula": "Bi6SiTe10", "space_group": "R-3m", "property": "infrared spectrum", "method": {"name": "r²SCAN+rVV10, from the harmonic vibrations at Γ and the Born charges, with the response to a field in r²SCAN", "program": "dft", "known_error": "In our tests of r²SCAN on 200 measured infrared and Raman lines of 41 crystals, half of the frequencies were within 1.6% and nine in ten within 7%, soft ones worst, but no intensity was compared with a measurement."}, "notes": ["By symmetry, the optical modes are 8A1g + 8Eg, seen in Raman spectra alone; and 8A2u + 8Eu, seen in infrared spectra alone.", "Only a few kinds of bond are examined in naming a mode's motion, so it may also stretch others.", "The lines are at their harmonic, transverse frequencies, and a negative one is imaginary. Stability away from Γ wasn't calculated. Intensities are areas, averaged over directions and for a mole of the formula as it's written. A relative one has the largest as 100, and is null where symmetry forbids the line. Brackets give the direction of the field that is absorbed. Only the main shares of the kinetic energy are given.", "The remaining notes are on the crystal's structure and ground state.", "Without spin–orbit coupling, the gap in r²SCAN+rVV10 of a compound of Pb, Bi or Po can be far wider than the real one, as it is in PbTe and Bi₂Te₃.", "With spin–orbit coupling a gap in r²SCAN+rVV10 is usually too narrow, so it needn't be nearer the real one than the gap without."], "caution": "Some of these results are doubtful; see the notes after them.", "values": {"infrared_active_lines": 16, "strongest_line_cm-1": null, "as_calculated_for_the_unstable_structure": {"strongest_line_cm-1": null, "its_intensity_km_per_mol": null, "total_intensity_km_per_mol": 14044, "highest_polar_longitudinal_frequency_cm-1": 223, "lines": [{"frequency_cm-1": -29, "symmetry": "Eu (⊥ c)", "relative_intensity": 100, "raman_active": false, "kinetic_energy": "Bi 45%, Si 34%, Te 22%"}, {"frequency_cm-1": 13, "symmetry": "Eg", "relative_intensity": null, "raman_active": true, "kinetic_energy": "Bi 59%, Te 41%"}, {"frequency_cm-1": 17, "symmetry": "Eu (⊥ c)", "relative_intensity": 13, "raman_active": false, "kinetic_energy": "Te 66%, Bi 34%"}, {"frequency_cm-1": 18, "symmetry": "A2u (∥ c)", "relative_intensity": 0, "raman_active": false, "kinetic_energy": "Te 51%, Bi 47%"}, {"frequency_cm-1": 19, "symmetry": "A1g", "relative_intensity": null, "raman_active": true, "kinetic_energy": "Bi 53%, Te 47%"}, {"frequency_cm-1": 29, "symmetry": "Eg", "relative_intensity": null, "raman_active": true, "kinetic_energy": "Bi 70%, Te 30%"}, {"frequency_cm-1": 37, "symmetry": "Eu (⊥ c)", "relative_intensity": 0, "raman_active": false, "kinetic_energy": "Bi 70%, Te 30%"}, {"frequency_cm-1": 38, "symmetry": "Eg", "relative_intensity": null, "raman_active": true, "kinetic_energy": "Bi 71%, Te 29%"}, {"frequency_cm-1": 44, "symmetry": "A1g", "relative_intensity": null, "raman_active": true, "kinetic_energy": "Bi 55%, Te 45%"}, {"frequency_cm-1": 57, "symmetry": "A2u (∥ c)", "relative_intensity": 0, "raman_active": false, "kinetic_energy": "Bi 53%, Te 47%"}, {"frequency_cm-1": 61, "symmetry": "A1g", "relative_intensity": null, "raman_active": true, "kinetic_energy": "Bi 54%, Te 46%"}, {"frequency_cm-1": 69, "symmetry": "Eu (⊥ c)", "relative_intensity": 18, "raman_active": false, "kinetic_energy": "Te 60%, Si 26%"}, {"frequency_cm-1": 72, "symmetry": "Eu (⊥ c)", "relative_intensity": 20, "raman_active": false, "kinetic_energy": "Te 59%, Bi 34%", "motion": "stretches Bi–Te"}, {"frequency_cm-1": 76, "symmetry": "Eg", "relative_intensity": null, "raman_active": true, "kinetic_energy": "Te 65%, Bi 35%", "motion": "stretches Bi–Te"}, {"frequency_cm-1": 88, "symmetry": "A2u (∥ c)", "relative_intensity": 2, "raman_active": false, "kinetic_energy": "Te 83%", "motion": "stretches Bi–Te"}, {"frequency_cm-1": 98, "symmetry": "Eg", "relative_intensity": null, "raman_active": true, "kinetic_energy": "Te 78%, Bi 22%", "motion": "stretches Bi–Te"}, {"frequency_cm-1": 103, "symmetry": "Eu (⊥ c)", "relative_intensity": 2, "raman_active": false, "kinetic_energy": "Te 94%"}, {"frequency_cm-1": 104, "symmetry": "Eg", "relative_intensity": null, "raman_active": true, "kinetic_energy": "Te 95%"}, {"frequency_cm-1": 106, "symmetry": "Eg", "relative_intensity": null, "raman_active": true, "kinetic_energy": "Te 91%"}, {"frequency_cm-1": 108, "symmetry": "Eu (⊥ c)", "relative_intensity": 0, "raman_active": false, "kinetic_energy": "Te 70%, Bi 29%", "motion": "stretches Bi–Te"}, {"frequency_cm-1": 110, "symmetry": "Eg", "relative_intensity": null, "raman_active": true, "kinetic_energy": "Te 72%, Bi 28%", "motion": "stretches Bi–Te"}, {"frequency_cm-1": 114, "symmetry": "A2u (∥ c)", "relative_intensity": 4, "raman_active": false, "kinetic_energy": "Te 96%", "motion": "stretches Bi–Te"}, {"frequency_cm-1": 116, "symmetry": "A1g", "relative_intensity": null, "raman_active": true, "kinetic_energy": "Te 100%"}, {"frequency_cm-1": 118, "symmetry": "A1g", "relative_intensity": null, "raman_active": true, "kinetic_energy": "Te 100%", "motion": "stretches Bi–Te"}, {"frequency_cm-1": 119, "symmetry": "Eu (⊥ c)", "relative_intensity": 3, "raman_active": false, "kinetic_energy": "Te 49%, Si 31%, Bi 20%"}, {"frequency_cm-1": 137, "symmetry": "A2u (∥ c)", "relative_intensity": 5, "raman_active": false, "kinetic_energy": "Te 59%, Bi 40%", "motion": "stretches Bi–Te"}, {"frequency_cm-1": 145, "symmetry": "A2u (∥ c)", "relative_intensity": 0, "raman_active": false, "kinetic_energy": "Te 54%, Bi 46%", "motion": "stretches Bi–Te"}, {"frequency_cm-1": 147, "symmetry": "A1g", "relative_intensity": null, "raman_active": true, "kinetic_energy": "Te 53%, Bi 47%", "motion": "stretches Bi–Te"}, {"frequency_cm-1": 147, "symmetry": "A1g", "relative_intensity": null, "raman_active": true, "kinetic_energy": "Te 55%, Bi 45%", "motion": "stretches Bi–Te"}, {"frequency_cm-1": 148, "symmetry": "A1g", "relative_intensity": null, "raman_active": true, "kinetic_energy": "Te 54%, Bi 46%", "motion": "stretches Bi–Te"}, {"frequency_cm-1": 149, "symmetry": "A2u (∥ c)", "relative_intensity": 0, "raman_active": false, "kinetic_energy": "Te 53%, Bi 47%", "motion": "stretches Bi–Te"}, {"frequency_cm-1": 220, "symmetry": "A2u (∥ c)", "relative_intensity": 3, "raman_active": false, "kinetic_energy": "Si 92%"}]}}, "structure": {"cell": {"a": 4.353, "c": 104.715}, "sites": [["Bi", "6c", 0, 0, 0.2368], ["Bi", "6c", 0, 0, 0.2984], ["Bi", "6c", 0, 0, 0.4692], ["Si", "3a", 0, 0, 0], ["Te", "6c", 0, 0, 0.0515], ["Te", "6c", 0, 0, 0.1162], ["Te", "6c", 0, 0, 0.181], ["Te", "6c", 0, 0, 0.3482], ["Te", "6c", 0, 0, 0.4133]], "relaxed_in": "r²SCAN+rVV10", "starting_structure": "a guess, made by putting other elements into another crystal's structure, and relaxing or resizing it with learned potentials"}, "ground_state": {"method": "r²SCAN+rVV10", "program": "dft", "energy_above_hull_meV_per_atom": 53, "magnetic_order": "none"}, "notes_on_the_results": {"notes": ["The mode at 29i cm⁻¹ would give the strongest line if its frequency were real. No line or strength counts as a value, since the structure is unstable.", "The Born charges, as means over directions and each element's atoms, are 6.19 for Bi, 6.57 for Si and −4.37 for Te. A line's dipole needn't follow from the mean Born charges, since their principal values run from 3.45 to 8.01 for Bi, from 2.54 to 8.58 for Si and from −7.12 to −1.04 for Te.", "An imaginary frequency means that in r²SCAN+rVV10 the crystal would distort along that vibration. Moving the atoms along the vibration at 29i cm⁻¹ would lower the space group to Cm or C2, or further, depending on how its components are combined.", "Spin–orbit coupling closes the gap in r²SCAN+rVV10, so these values, which leave it out, may be far off.", "The remaining notes are on the crystal's structure and ground state.", "Spin–orbit coupling takes the ground state's density of states at the Fermi level from 0.00 to 0.02 per eV per atom."]}, "run_times": {"this_property": ["r²SCAN+rVV10 finite-difference Γ-point phonons with their ground state, 2 runs (17 atoms): 3.8 min (100 k-points) and 16 min (361 k-points) on 16 vCPUs.", "r²SCAN DFPT permittivity and Born charges with their ground state (17 atoms, 100 k-points, 675-point k-mesh for the density and further k-points of its own for the field's response): 6.1 min on 16 vCPUs (AMD EPYC).", "Together these used 6.9 vCPU-hours."]}}